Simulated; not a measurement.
{"formula": "CsGaO2", "space_group": "Pbca", "property": "relaxed structure and formation energy", "method": {"name": "r²SCAN", "program": "dft", "known_error": "On oxides and halides in our tests, it missed measured formation enthalpies by 0.07 eV per atom and volumes by 1% on average. Its competing phases and elements may have used any of our builds. Put on one zero, their energies agreed within 0.13 meV per atom in nine of ten, but about one magnetic run in fifty ended in another state."}, "notes": ["A learned potential took the relaxation's first steps, and DFT finished it. No distortion of lower symmetry was looked for, except any that an order of spins or orbitals brings, so the crystal may be unstable against one.", "The hull is built from a list of measured and predicted phases of these elements, in the same method. Most of those were relaxed by a learned potential and then loosely by DFT, which in a few left the potential's cell as it was.", "A label such as Cs1 counts that element's sites, in the structure's order.", "The formation energy is relative to bcc Cs, α-Ga and O₂ molecules.", "The relaxed crystal is itself among the listed phases, one from the Materials Project.", "The gap in r²SCAN is typically 20 to 30% too narrow, by our tests."], "structure": {"cell": {"a": 5.831, "b": 11.713, "c": 16.663}, "sites": [["Cs", "8c", 0.2102, 0.2436, 0.1871], ["Cs", "8c", 0.2489, 0.0074, 0.5627], ["Ga", "8c", 0.2235, 0.2437, 0.4373], ["Ga", "8c", 0.2466, 0.0041, 0.8121], ["O", "8c", 0.0386, 0.5119, 0.2292], ["O", "8c", 0.0593, 0.7242, 0.0146], ["O", "8c", 0.1979, 0.6069, 0.3889], ["O", "8c", 0.2066, 0.1455, 0.859]], "relaxed_in": "r²SCAN", "before_relaxation": {"source": "a calculated one from the Materials Cloud three-dimensional crystals database, as copied in the data set Massive Atomic Diversity", "space_group": "Pbca", "cell": {"a": 5.771, "b": 11.6, "c": 16.578}, "sites": [["Cs", "8c", 0.2022, 0.2418, 0.187], ["Cs", "8c", 0.2482, 0.0102, 0.563], ["Ga", "8c", 0.2177, 0.2425, 0.4372], ["Ga", "8c", 0.2452, 0.0048, 0.8121], ["O", "8c", 0.0445, 0.5154, 0.2258], ["O", "8c", 0.072, 0.7187, 0.0171], ["O", "8c", 0.189, 0.6031, 0.3923], ["O", "8c", 0.1964, 0.1505, 0.8548]]}}, "values": {"formation_energy_eV_per_atom": -1.983, "energy_above_hull_meV_per_atom": 12, "cohesive_energy_eV_per_atom": 4.28, "band_gap_eV": 3.96, "gap_is_direct": true, "least_direct_gap_eV": 3.96, "density_g_per_cm3": 5.48, "volume_Å3_per_atom": 17.78, "magnetic_order": "none", "dimensions_of_bonding": 3, "is_polar": false, "nearest_neighbours_Å": {"Ga–O": 1.84, "Cs–O": 3.04}, "neighbours": {"Cs1": "8 O at 3.13 to 3.38 Å [2 more O at 3.73 to 3.76 Å]", "Cs2": "8 O at 3.04 to 3.57 Å, 3 Ga (1 at 3.47, 1 at 3.57 and 1 at 3.60 Å) and 4 Cs (1 at 3.58, 1 at 3.59 and 2 at 3.60 Å) [3 more O at 3.78 to 3.86 Å]", "Ga1 and Ga2": "4 O at 1.84 to 1.85 Å [GaO₄ tetrahedron]", "O1, O2 and O4": "2 Ga at 1.84 to 1.85 Å (151 to 158° apart) and 4 Cs at 3.04 to 3.43 Å", "O3": "2 Ga at 1.85 Å (151° apart) and 4 Cs (3 at 3.05 to 3.14 and 1 at 3.57 Å)"}, "shortest_distances_of_other_pairs_Å": {"Ga–Ga": 3.58}, "lowest_mixture_of_other_formulas": [{"formula": "Cs3GaO3", "space_group": "C2/m", "share_of_atoms": 0.583, "formation_energy_eV_per_atom": -1.701, "structure_is_from": "the Materials Project"}, {"formula": "Ga2O3", "space_group": "C2/m", "share_of_atoms": 0.417, "formation_energy_eV_per_atom": -2.087, "structure_is_from": "the Materials Project"}], "energy_above_that_mixture_meV_per_atom": -122}, "notes_on_the_results": {"notes": ["Through its 4 O, each Ga shares corners with 4 Ga (Ga–O–Ga 151 to 158°). That count leaves out Cs.", "The crystal lies 12 meV per atom above another structure of this formula, one built by analogy with a form of CsCoO₂, in space group Cmce. That structure has a formation energy of −1.995 eV per atom and 19.3 Å³ per atom, and is listed with 16 atoms in its primitive cell. On its own mesh of k-points, that structure's gap is 3.8 eV in r²SCAN.", "No moments survive from a start with parallel spins.", "The band gap is direct, at Γ. The valence bands are as high at a point near k = (0.2, 0, 0), to within 0.01 eV. Here k is in the reciprocal axes of the conventional cell."]}, "run_times": {"relaxation_and_ground_state": ["The learned potential PET-MAD, first guess at the structure, which DFT may not use (64 atoms): 20 s on 4 vCPUs (AMD EPYC).", "r²SCAN single point, 2 runs (64 atoms): 36 s (8 k-points, spin-polarised) and 68 s (40 k-points) on 16 vCPUs (Intel Xeon).", "r²SCAN relaxation (64 atoms, 8 k-points, 4 steps): 39 s on 16 vCPUs (Intel Xeon).", "r²SCAN single point with band energies, 2 runs (64 atoms, 8 k-points): 49 s (bands at 16 k-points) and 1.9 min (bands at 27 k-points) on 16 vCPUs (Intel Xeon).", "Together these used 82 vCPU-minutes."]}}